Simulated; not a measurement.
{"formula": "Ti4TaFe", "space_group": "C2/m", "property": "orbital make-up of the electronic states", "method": {"name": "r²SCAN, with Löwdin's projections of the states", "program": "our DFT code", "known_error": "In our tests on 61 crystals, our DFT code and VASP agreed within 0.05 eV on a centre and 1 point on a share nine times in ten, but another choice of orbitals often changes a share by 10 to 60% of itself, and typically moves a centre by 0.1 eV, or by 0.3 for an early metal's d and 0.7 for a metal's p."}, "notes": ["Our DFT code projects the states on free atoms' orbitals, made orthogonal by Löwdin's method, and our own script averages over energy, so counts and shares are approximate.", "A shell's centre is the mean energy of the middle 80% of its filled states, over all its element's atoms, and its marks are the means around their 10% and 90% points. Its count includes its share of the bonds, so a formally empty shell has one too.", "Energies are from the Fermi level, and states are counted down to −12 eV, or −17 for Ti 3d and Ta 5d. A shell may have gaps between its marks, so its centre is a mean and needn't be a level. Weight in a distant band can pull a mark far out, and the centre too.", "Densities of states are of both spins, and are converged to about 5%, except beside narrow peaks and in dips. Those at the Fermi level are averaged over about 0.1 eV, so beside a steep edge they take in its tail.", "The rest of the states lies in shells that aren't named, such as most elements' outer s, or in no orbital, as between the atoms. Most metals' empty p shells aren't projected on, so their neighbours' counts and shares take in part of that weight.", "These states are calculated without spin–orbit coupling, which would split Ta 5d.", "The remaining notes are on the crystal's structure and ground state.", "r²SCAN puts the magnetic metals Cr, Fe and Co too low in energy beside many of their compounds, so one that has been made can seem unstable, most of all where that element is among its competing phases.", "r²SCAN can give a metal moments that are too large, or that the real one lacks, and can choose the wrong order."], "caution": "The crystal's structure or ground state is in some doubt; see the notes after the results.", "values": {"filled_shells": {"Ti 3d": {"electrons_per_atom": 2.9, "centre_eV": -1.59, "lower_mark_eV": -3.2, "upper_mark_eV": -0.3}, "Ta 5d": {"electrons_per_atom": 4.1, "centre_eV": -1.93, "lower_mark_eV": -3.3, "upper_mark_eV": -0.5}, "Fe 3d": {"electrons_per_atom": 6.9, "centre_eV": -1.97, "lower_mark_eV": -3.0, "upper_mark_eV": -1.1}}, "states_at_the_fermi_level_per_eV_per_atom": 0.89, "mean_states_per_eV_per_atom_in_ranges_from_the_fermi_level": {"−1.5 to 0 eV": 1.14, "−0.3 to 0 eV": 0.87, "0 to 0.3 eV": 0.94, "0 to 1.5 eV": 1.25}, "shares_at_the_fermi_level_percent": {"Ti 3d": 66, "Ta 5d": 13, "Fe 3d": 5, "the rest": 16}, "states_at_the_fermi_level_per_eV_per_atom_of_its_element": {"Ti 3d": 0.89, "Ta 5d": 0.68, "Fe 3d": 0.28}}, "structure": {"cell": {"a": 9.352, "b": 4.471, "c": 5.444, "beta": 123.75}, "sites": [["Ti", "4i", 0.2989, 0, 0.6573], ["Ti", "4i", 0.3504, 0, 0.1901], ["Ta", "2a", 0, 0, 0], ["Fe", "2c", 0, 0, 0.5]], "relaxed_in": "r²SCAN", "starting_structure": "a calculated one from the Alexandria database"}, "ground_state": {"method": "r²SCAN", "program": "our DFT code", "energy_above_hull_meV_per_atom": 70, "magnetic_order": "ferrimagnetic", "kind_of_order_is_decided_in_this_method": false}, "notes_on_the_results": {"notes": ["Within 1.5 eV of the Fermi level the density of states, per eV and atom and averaged over about 0.1 eV, is highest (1.97) at the lower end of that range. Within 1.5 eV of the Fermi level it is lowest (0.86) at −0.20 eV.", "The remaining notes are on the crystal's structure and ground state.", "The magnetic order is undecided, since the lowest states are too close to rank with confidence."]}, "run_times": {"this_property": ["Our DFT code, r²SCAN single point with density of states (6 atoms, 10×10×10 k-mesh, 19×19×19 k-mesh for the density of states, spin-polarised): 2.3 min on 16 vCPUs (AMD EPYC)."]}}